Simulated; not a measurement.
{"formula": "Ag4SnSe4", "space_group": "Cmcm", "property": "band gap", "method": {"name": "HSE06, without phonons or spin–orbit coupling, but for the values that name the coupling", "program": "dft", "known_error": "In our tests on 80 compounds of Cu or Ag, HSE06 missed the measured gap by 0.35 eV on average, and was usually too narrow."}, "notes": ["The change that spin–orbit coupling makes to the gap is from HSE06 made self-consistent with it.", "The remaining notes are on the crystal's structure and ground state.", "The ground state's band edges weren't searched for again with spin–orbit coupling, so its gap with that may be too wide. The ground state's two gaps alone don't show whether spin–orbit coupling has inverted the bands.", "r²SCAN+rVV10 puts Cu's and Ag's filled d levels too high, so such a compound's gap is typically 0.6 to 1.1 eV too narrow, and can close."], "caution": "Some of these results are doubtful; see the notes after them.", "values": {"band_gap_eV": 0.1, "gap_type": "direct", "valence_top_at": "Γ", "conduction_bottom_at": "Γ", "least_direct_gap_eV": 0.1, "band_gap_with_spin_orbit_eV": 0.05, "least_direct_gap_with_spin_orbit_eV": 0.05}, "structure": {"cell": {"a": 11.081, "b": 9.326, "c": 8.761}, "sites": [["Ag", "8e", 0.1769, 0, 0], ["Ag", "8g", 0.1439, 0.2148, 0.25], ["Sn", "4c", 0, 0.6442, 0.25], ["Se", "8f", 0, 0.1983, 0.5117], ["Se", "8g", 0.1938, 0.4935, 0.25]], "relaxed_in": "r²SCAN+rVV10", "starting_structure": "a calculated one from the Alexandria database"}, "ground_state": {"method": "r²SCAN+rVV10", "program": "dft", "energy_above_hull_meV_per_atom": 57, "band_gap_eV": 0.0, "band_gap_with_spin_orbit_eV": 0.05, "magnetic_order": "none"}, "notes_on_the_results": {"notes": ["In so narrow a gap the coupling may have inverted the bands, which this calculation doesn't check."]}, "run_times": {"this_property": ["HSE06 single point with band energies, 4 runs (18 atoms, 45 k-points, bands at 5 k-points): 43 to 98 s each on 32 vCPUs, summing to 4.5 min.", "HSE06 single point with band energies, 8 runs (18 atoms): from 25 s (8 k-points, bands at 4 k-points) to 1.9 min (3×3×3 k-mesh, bands at 5 k-points) on 16 vCPUs, summing to 7.0 min.", "HSE06 single point, 3 runs (18 atoms): from 62 s (8 k-points) to 3.1 min (45 k-points) on 16 vCPUs, summing to 5.2 min.", "HSE06+SOC single point with band energies, 3 runs (18 atoms, 3×3×3 k-mesh): from 42 min (bands at 1 k-point) to 3.2 h (bands at 5 k-points) on 8 vCPUs, summing to 5.9 h.", "HSE06+SOC single point with band energies (18 atoms, 3×3×3 k-mesh, bands at 5 k-points): 17 min on 8 vCPUs (AMD EPYC).", "Together these used 55 vCPU-hours."]}}